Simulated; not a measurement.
{"formula": "BaSr(CN2)Cl2", "space_group": "Cm", "property": "relaxed structure and formation energy", "method": {"name": "r²SCAN", "program": "dft", "known_error": "On compounds other than oxides and halides in our tests, it missed measured formation enthalpies by 0.06 eV per atom and volumes by 1.6% on average. Its competing phases and elements may have used any of our builds. Put on one zero, their energies agreed within 0.13 meV per atom in nine of ten, but about one magnetic run in fifty ended in another state."}, "notes": ["A learned potential took the relaxation's first steps, and DFT finished it. No distortion of lower symmetry was looked for, except any that an order of spins or orbitals brings, so the crystal may be unstable against one.", "The hull is built from a list of measured and predicted phases of these elements, in the same method. Most of those were relaxed by a learned potential and then loosely by DFT, which in a few left the potential's cell as it was.", "A label such as N1 counts that element's sites, in the structure's order.", "Our list of phases has no other structure of this formula, so none was compared.", "The gap in r²SCAN is typically 20 to 30% too narrow, by our tests."], "structure": {"cell": {"a": 9.826, "b": 4.423, "c": 7.492, "beta": 97.55}, "sites": [["Ba", "2a", 0, 0, 0], ["Sr", "2a", 0.3603, 0, 0.5436], ["C", "2a", 0.6767, 0, 0.7575], ["N", "2a", 0.563, 0, 0.8094], ["N", "2a", 0.7905, 0, 0.7056], ["Cl", "2a", 0.0479, 0, 0.4316], ["Cl", "2a", 0.3123, 0, 0.1371]], "relaxed_in": "r²SCAN", "before_relaxation": {"source": "a calculated one from the Open Quantum Materials Database", "space_group": "Cm", "cell": {"a": 9.932, "b": 4.345, "c": 7.479, "beta": 98.07}, "sites": [["Ba", "2a", 0, 0, 0], ["Sr", "2a", 0.3649, 0, 0.5351], ["C", "2a", 0.6806, 0, 0.7527], ["N", "2a", 0.5678, 0, 0.8056], ["N", "2a", 0.7933, 0, 0.6995], ["Cl", "2a", 0.0541, 0, 0.4253], ["Cl", "2a", 0.3085, 0, 0.1295]]}}, "values": {"formation_energy_eV_per_atom": -1.818, "energy_above_hull_meV_per_atom": 8, "cohesive_energy_eV_per_atom": 5.19, "band_gap_eV": 4.53, "gap_is_direct": false, "least_direct_gap_eV": 4.73, "density_g_per_cm3": 3.46, "volume_Å3_per_atom": 23.06, "magnetic_order": "none", "dimensions_of_bonding": 3, "is_polar": true, "nearest_neighbours_Å": {"C–N": 1.23, "Sr–N": 2.63, "Ba–N": 2.75, "Sr–Cl": 3.02}, "neighbours": {"Ba": "3 N (2 at 2.75 and 1 at 2.81 Å) and 4 Cl (1 at 3.11, 2 at 3.14 and 1 at 3.21 Å)", "Sr": "3 N (1 at 2.63 and 2 at 2.66 Å) and 4 Cl (1 at 3.02 and 3 at 3.07 Å)", "C": "2 N at 1.23 Å (180° apart)", "N1": "1 C at 1.23 Å, 1 Sr at 2.63 Å and 2 Ba at 2.75 Å", "N2": "1 C at 1.23 Å, 2 Sr at 2.66 Å and 1 Ba at 2.81 Å", "Cl1": "3 Sr at 3.07 Å and 1 Ba at 3.21 Å", "Cl2": "1 Sr at 3.02 Å and 3 Ba (1 at 3.11 and 2 at 3.14 Å)"}, "shortest_distances_of_other_pairs_Å": {"Sr–C": 3.31, "Ba–C": 3.45}, "lowest_mixture_of_other_formulas": [{"formula": "Ba2(CN2)Cl2", "space_group": "C2/m", "share_of_atoms": 0.5, "formation_energy_eV_per_atom": -1.831, "structure_is_from": "OQMD"}, {"formula": "Sr2(CN2)Cl2", "space_group": "C2/m", "share_of_atoms": 0.5, "formation_energy_eV_per_atom": -1.822, "structure_is_from": "the Materials Project"}], "energy_above_that_mixture_meV_per_atom": 8}, "notes_on_the_results": {"notes": ["Through its 3 N and 4 Cl, Ba shares edges with 2 Ba and 5 Sr, and corners with 4 Ba. Through its 3 N and 4 Cl, Sr shares edges with 5 Ba and 2 Sr, and corners with 4 Sr. That count leaves out C.", "The formation energy is relative to bcc Ba, fcc Sr (ferromagnetic in r²SCAN, unlike the real metal; the moments lower that metal by about 8 meV per Sr atom), graphite, N₂ molecules and Cl₂ molecules.", "No moments survive from a start with parallel spins.", "The band gap is indirect, from the zone-boundary point k = (1, 0, 0) to Γ. The least direct gap lies at the zone-boundary point k = (1, 0, 0). Here k is in the reciprocal axes of the conventional cell."]}, "run_times": {"relaxation_and_ground_state": ["The learned potential PET-MAD, first guess at the structure, which DFT may not use (7 atoms): 11 s on 4 vCPUs (AMD EPYC).", "r²SCAN single point, 2 runs (7 atoms): 13 s (240 k-points) and 18 s (64 k-points, spin-polarised) on 4 vCPUs.", "r²SCAN relaxation (7 atoms, 64 k-points, 5 steps): 13 s on 4 vCPUs (AMD EPYC).", "r²SCAN single point with band energies, 2 runs (7 atoms, 64 k-points): 4 s (bands at 16 k-points) and 10 s (bands at 125 k-points) on 4 vCPUs (AMD EPYC).", "Together these used 4.6 vCPU-minutes."]}}